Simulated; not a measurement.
{"formula": "Ca4CuIn", "space_group": "C2/c", "property": "electric field gradients and quadrupole couplings", "method": {"name": "r²SCAN", "program": "dft", "known_error": "In our tests on 74 crystals, 83 quadrupole couplings of various elements lay typically 10% from the measured ones, and within 25% four times in five, though small ones can be far off."}, "notes": ["The gradients are for atoms at rest. Vzz is the tensor's principal value of largest size. A coupling is the size of eQVzz/h, for the isotope's tabulated quadrupole moment Q (Stone, IAEA, INDC(NDS)-0833, 2021). A site's number counts its element's sites in the structure's order.", "Spin–orbit coupling is left out, which can move the gradients at and beside In. In our tests it moved some heavy elements' by next to nothing, and Bi's in Bi₂Se₃ by over half."], "caution": "Some of these results are doubtful; see the notes after them.", "values": {"sites": {"Ca1": {"Vzz_1e21_V_per_m2": 2.49, "asymmetry": 0.49, "isotope": "43Ca", "quadrupole_coupling_size_MHz": 2.46, "highest_NQR_line_MHz": 0.513}, "Ca2": {"Vzz_1e21_V_per_m2": -0.96, "asymmetry": 0.92, "isotope": "43Ca", "quadrupole_coupling_size_MHz": 0.948, "highest_NQR_line_MHz": 0.185}, "Cu": {"Vzz_1e21_V_per_m2": 2.81, "asymmetry": 0.01, "Vzz_axis": "along b", "isotope": "63Cu", "quadrupole_coupling_size_MHz": 15.0, "highest_NQR_line_MHz": 7.48}, "In": {"Vzz_1e21_V_per_m2": -7.4, "asymmetry": 0.64, "isotope": "115In", "quadrupole_coupling_size_MHz": 138, "highest_NQR_line_MHz": 22.2}}}, "structure": {"cell": {"a": 9.328, "b": 13.983, "c": 5.965, "beta": 108.77}, "sites": [["Ca", "8f", 0.1167, 0.17, 0.0586], ["Ca", "8f", 0.1989, 0.4255, 0.3545], ["Cu", "4e", 0, 0.0012, 0.25], ["In", "4e", 0, 0.6331, 0.25]], "relaxed_in": "r²SCAN", "starting_structure": "a calculated one from the Alexandria database"}, "ground_state": {"method": "r²SCAN", "program": "dft", "energy_above_hull_meV_per_atom": 82, "magnetic_order": "none"}, "notes_on_the_results": {"notes": ["By Löwdin's projections, Cu's d orbitals hold 9.77 electrons, and dxy + dx²−y² − (dxz + dyz)/2 − dz² is +0.01, with z along the axis of Vzz. These counts move charge from anions to cations, so they compare only between sites with like neighbours, and to about 0.03 electron. A positive imbalance makes Vzz more positive, but uneven p orbitals, which aren't counted, often outweigh it.", "At Ca1, Ca2 and In, a coarser mesh of k-points may change the gradient by up to a quarter, or by 0.04 × 10²¹ V/m² where it is small.", "Where the asymmetry is near 1, Vzz's sign and axis say little."]}, "run_times": {"this_property": ["r²SCAN single point with electric field gradients, 2 runs (12 atoms): 17 s (270 k-points) and 28 s (528 k-points) on 16 vCPUs (AMD EPYC).", "r²SCAN single point (12 atoms, 270 k-points): 30 s on 16 vCPUs (AMD EPYC).", "Together these used 20 vCPU-minutes."]}}